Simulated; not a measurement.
{"formula": "KSrBeCl5", "space_group": "C2/c", "property": "orbital make-up of the electronic states", "method": {"name": "r²SCAN+rVV10, with Löwdin's projections of the states", "program": "our DFT code", "known_error": "In our tests on 61 crystals, our DFT code and VASP agreed within 0.05 eV on a centre and 1 point on a share nine times in ten, but another choice of orbitals often changes a share by 10 to 60% of itself, and typically moves a centre by 0.1 eV, or by 0.3 for an early metal's d and 0.7 for a metal's p."}, "notes": ["Our DFT code projects the states on free atoms' orbitals, made orthogonal by Löwdin's method, and our own script averages over energy, so counts and shares are approximate.", "A shell's centre is the mean energy of the middle 80% of its filled states, over all its element's atoms, and its marks are the means around their 10% and 90% points. Its count includes its share of the bonds, so a formally empty shell has one too.", "Energies are from the valence-band top, and states are counted down to −17 eV. A shell may have gaps between its marks, so its centre is a mean and needn't be a level. Weight in a distant band can pull a mark far out, and the centre too.", "The shares of the highest filled and the lowest empty state are means over any states that are degenerate with them. Those within 0.3 eV can differ, since a flatter band nearby can outweigh that state.", "The empty d shell of Sr is projected on for the shares, and not for the counts.", "The d shell of Sr is wide enough to take in part of the neighbours' states, so its weight in the filled states can be too high.", "The remaining notes are on the crystal's structure and ground state.", "The gap of a halide in r²SCAN+rVV10 is typically 25 to 35% too narrow, by our tests."], "caution": "Some of these results are doubtful; see the notes after them.", "structure": {"cell": {"a": 8.732, "b": 11.717, "c": 9.688, "beta": 112.86}, "sites": [["K", "4e", 0, 0.3624, 0.25], ["Sr", "4a", 0, 0, 0], ["Be", "4e", 0, 0.6878, 0.25], ["Cl", "4e", 0, 0.1106, 0.25], ["Cl", "8f", 0.1274, 0.2132, 0.6581], ["Cl", "8f", 0.1567, 0.4139, 0.9184]], "relaxed_in": "r²SCAN+rVV10", "starting_structure": "a calculated one from the Alexandria database"}, "values": {"filled_shells": {"K 3p": {"electrons_per_atom": 6.0, "centre_eV": -11.13, "lower_mark_eV": -11.2, "upper_mark_eV": -11.0}, "Cl 3p": {"electrons_per_atom": 5.6, "centre_eV": -1.08, "lower_mark_eV": -2.7, "upper_mark_eV": -0.2}}, "shares_within_0.3_eV_of_the_valence_band_top_percent": {"Cl 3p": 98, "Sr 4d": 1, "the rest": 1}, "shares_within_0.3_eV_of_the_conduction_band_bottom_percent": {"Sr 4d": 10, "Cl 3p": 2, "the rest": 88}, "shares_of_the_highest_filled_state_percent": {"Cl 3p": 99, "the rest": 1}, "shares_of_the_lowest_empty_state_percent": {"Sr 4d": 7, "the rest": 93}}, "ground_state": {"method": "r²SCAN+rVV10", "program": "our DFT code", "energy_above_hull_meV_per_atom": 77, "magnetic_order": "none"}, "notes_on_the_results": {"notes": ["The highest energy at which K 3p holds most of the states is −11.02 eV, and the next band begins 7.35 eV above that.", "The rest of the states lies in shells that aren't named, such as most elements' outer s, or in no orbital, as between the atoms. At the conduction-band bottom it is so large that the named shells are a poor description. Most metals' empty p shells aren't projected on, so their neighbours' counts and shares take in part of that weight."]}, "run_times": {"this_property": ["Our DFT code, r²SCAN+rVV10 single point with density of states, 2 runs (16 atoms, 48 k-points, 567-point k-mesh for the density of states): 63 s each on 16 vCPUs (Intel Xeon).", "Of these, the runs added for the analysis of the shells (methods run: r²SCAN+rVV10) used 17 vCPU-minutes.", "Of these, the runs added for the analysis of the band edges (methods run: r²SCAN+rVV10) used 17 vCPU-minutes.", "A calculation may also rest on runs that weren't added for it."]}}